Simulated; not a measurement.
{"property": "capture of carriers at a defect's level", "host": "hexagonal La₂O₃", "formula": "La2O3", "space_group": "P-3m1", "defect": "C on a site of O", "symbol": "C_O", "level": "(+3/+2)", "method": "Every value is calculated by DFT, and not measured, in our plane-wave PAW DFT code. Each is under its method's name: the screened hybrid HSE06; DD-r²SCAN, which is r²SCAN with a share of 1/ε∞ = 0.225 of unscreened exact exchange; the middle-range hybrid HISS; or plain r²SCAN, whose gap is too narrow. The cell has 120 sites, on r²SCAN's lattice, with one mean-value k-point and smooth cutoffs centred on 510 eV (HSE06 and HISS) and 540 eV (DD-r²SCAN and r²SCAN). Each charge's start came from a search of many sites, shapes and spins in r²SCAN and HSE06, on an earlier build. HSE06 relaxed those starts. To find two states that a downhill path joins, one charge's structure is then given the other charge and relaxed. Each method relaxed both states at those spins, and followed each along the line through the minima, with closed shells kept unpolarised. Lower electronic states were searched for at both minima's structures, and not at the other points. The points take a looser SCF tolerance than the default, which moved a test's energy by under 0.2 meV. Where the carrier leaves its orbital on the defect, the difference of the two curves is extended as a straight line. Levels have Kumagai and Oba's correction (Phys. Rev. B 89, 195205), and count from that method's own band edges. The ions beyond the cell are added, as a second vibration that a point charge displaces, to the relaxation energies, Huang–Rhys factors, light, barriers and cross-sections. Cross-sections follow Alkauskas, Yan and Van de Walle (Phys. Rev. B 90, 075202), on each method's anharmonic curves. All take HSE06's electron–phonon coupling with the bands within 26 meV of the edge, uncorrected for the cell's charge, and a point charge's Sommerfeld factor at HSE06's harmonic mean mass. That analysis is by our own code. There is no spin–orbit coupling, dispersion term, vibrational entropy or narrowing of the gap by vibrations.", "lab_check": {"result": "This kind missed most of the marks that were set before it was compared with measurements. Only its levels passed. The figures are HSE06's, mostly for Si, Ge and GaN, and no gate oxide or silicon nitride was checked.", "levels": "Passed in HSE06 and DD-r²SCAN, and missed in the other two. 55 of 57 were found, and missed by 0.13 eV on average (10% of the gap), and by up to 0.67. DD-r²SCAN's missed by 0.13, HISS's by 0.18 and r²SCAN's by 0.28. Differences within a host missed by 0.14 eV, which is 90% of their mean size, though those over 0.2 eV had the right sign in 93% of pairs. The only three in oxides (Ga₂O₃ and ZnO) were all about 0.4 eV too shallow (34 to 71% of their depth). HSE06's gaps of GaN and AlN are 8% too narrow, and the other hybrids' 5 to 16% too wide. Oxides' gaps may be further off.", "relaxation_energies": "Missed. 20 were too large by 0.17 eV on average (53% of the measured mean), as an offset and not a factor, and the other hybrids' were larger still. In GaN about 0.07 eV of that comes from how the measured ones are defined. Changes within a host were good to 28%, and those over 0.1 eV had the right sign in 96% of pairs. Ten phonon energies were 37% too low, largely as they leave out the ions beyond the cell.", "light": "Missed. All 16 energies were too low, by 0.45 eV on average (17%; DD-r²SCAN's missed by 12% and HISS's by 11%) and by up to 1.3 in ZnO, though changes over 0.2 eV within a host all had the right sign. Ten widths in GaN were within 11% on average, but their order was unreliable.", "cross_sections": "Missed badly. 30 of 44 got a value. The 16 that release under three times their relaxation energy were off by a median factor of 10, and by up to 10⁵. The other 14 were off by a median factor of about 6,000, and by up to 10¹⁰ or more, nearly all too low, as were all 7 at attractive centres.", "barriers": "Missed. The cross-sections' own had a value for only 11, which missed by 0.02 eV on average, or as much as their size. Of the 16 classical barriers on the curves, 8 were under 0.1 eV, and the rest were 0.12 to 2.3 eV. So a high barrier or a small cross-section here doesn't show that the real capture is slow."}, "known_error": "A random sample, of 69 levels of 25 defects, was repeated in HSE06 in a cell about twice as large, at one k-point. In gaps over 2 eV the levels moved by 0.3% of the gap on average, the relaxation energies by 1.5% of their mean and the barriers by 5% of theirs. In narrower gaps those were 1.3%, 7% and 27%, the last mostly in a few cases. Cross-sections typically moved under twofold, but at worst by over 10⁵ (in Ge). By the later, fuller set of those repeats, about one in nine distances between the minima, and one in seven Huang–Rhys factors, moved by 10% or more. Searching 26 crossings in all coordinates changed their barriers by about 20% of their mean, and lowered 5 by over 0.1 eV. In a small cell, VASP's HSE06 repeated 172 sums of the two relaxation energies to 0.3% of their mean in the wider gaps, and to 0.5% in the narrower. In one more it ended in another electronic state, and was 55% higher. A barrier that rests on an extended curve is rough. Searching 61 defects again, with three times the random moves, found a lower state at 7 of their 183 stable charges (4%).", "definitions": "Q is the mass-weighted distance along the straight line from the higher charge's minimum (x = 0) to the lower's (x = 1). A charge's relaxation energy is its energy at the other's structure above its own minimum. Its phonon energy is from the cell's curvature along Q about that minimum, and its Huang–Rhys factor counts the phonons in its relaxation. A barrier on the curves is the least classical energy at which the two states meet, with the carrier at its band's edge. Tunnelling or a crossing off the line can make a real activation energy far lower, and a repulsive centre's field adds to it. Marcus's is (released − λ)²/4λ, for the mean relaxation energy λ, where the two are within twofold. A capture is inverted if it releases more than the final charge's relaxation energy. Light's energies are vertical ones, between the level and that band's edge. They're given where they lie in the gap and both charges keep the carrier on the defect, and don't show that it glows. A width is at half height, for a Gaussian. It takes one vibration along the line for all those in the cell, and so is narrower than they would give wherever soft and stiff ones both take part. A cross-section is for direct capture by many phonons alone, into one final structure, and is the coefficient over √(3kT/m), with the density-of-states mass. It leaves out capture through excited or hydrogen-like states, other vibrations, Auger capture and light, so a real one can be far larger. The carrier is taken to be in its band, though many oxides trap holes by themselves. A host's atom between the sites, with an empty site beside it, has sometimes just swung aside by about 1 Å, with its bonds whole. A small v is a vacancy.", "notes_with_values_in_HSE06_unless_they_name_another_method": ["In this host HSE06 traps a hole with no defect, about 0.29 eV from its band's edge. So a defect binds one only by as much as its level is deeper than that.", "Some of these results are doubtful; see the notes after them."], "band_gap_eV": {"HSE06": 5.24, "DD-r²SCAN": 6.03, "HISS": 5.89, "r²SCAN": 4.23}, "level_above_valence_band_eV": {"HSE06": 4.06, "DD-r²SCAN": 4.47, "HISS": 4.61, "r²SCAN": 3.31}, "distance_between_the_minima_u½Å": {"HSE06": 4.7, "DD-r²SCAN": 4.71, "HISS": 4.67, "r²SCAN": 4.68}, "longest_move_of_an_atom_Å": {"HSE06": 0.32, "DD-r²SCAN": 0.35, "HISS": 0.34, "r²SCAN": 0.36}, "part_of_each_relaxation_energy_from_ions_beyond_the_cell_eV": 0.31, "states": [{"charge": 3, "net_spin_μB": 1, "structure_in_HSE06": "One O lies between the sites, with 1 C at 1.39 Å, 1 O at 2.26 Å and 3 La at 2.38 to 2.51 Å. One C lies on a 6-fold site of O, with 2 O at 1.39 Å and 6 La at 2.79 to 2.94 Å. One O lies between the sites, with 1 C at 1.39 Å, 1 O at 2.26 Å and 3 La at 2.38 to 2.51 Å. A 4-fold site of O is empty, 3.45 Å from the O, 3.00 Å from the C and 1.75 Å from the O. A 4-fold site of O is empty, 1.77 Å from the O, 3.02 Å from the C and 3.48 Å from the O. The two empty sites are 3.94 Å apart.", "relaxation_energy_eV": {"HSE06": 1.15, "DD-r²SCAN": 1.19, "HISS": 1.22, "r²SCAN": 1.08}, "phonon_energy_meV": {"HSE06": 19, "DD-r²SCAN": 19, "HISS": 20, "r²SCAN": 18}, "Huang_Rhys_factor": {"HSE06": 50.0, "DD-r²SCAN": 51.0, "HISS": 52.0, "r²SCAN": 47.0}}, {"charge": 2, "net_spin_μB": 2, "structure_in_HSE06": "One O lies between the sites, with 1 C at 1.36 Å, 1 O at 2.24 Å and 3 La at 2.39 to 2.45 Å. One C lies on a 6-fold site of O, with 2 O at 1.36 to 1.41 Å and 6 La at 2.68 to 3.11 Å. One O lies between the sites, with 1 C at 1.41 Å, 1 O at 2.24 Å and 4 La at 2.38 to 3.24 Å. A 4-fold site of O is empty, 3.44 Å from the O, 2.94 Å from the C and 1.65 Å from the O. A 4-fold site of O is empty, 2.09 Å from the O, 3.24 Å from the C and 3.56 Å from the O. The two empty sites are 3.94 Å apart.", "relaxation_is_a_rough_one_from_an_extended_curve_in": "r²SCAN", "relaxation_energy_eV": {"HSE06": 1.08, "DD-r²SCAN": 1.18, "HISS": 1.18, "r²SCAN": 1.0}, "phonon_energy_meV": {"HSE06": 18, "DD-r²SCAN": 19, "HISS": 19, "r²SCAN": 17}, "Huang_Rhys_factor": {"HSE06": 47.0, "DD-r²SCAN": 51.0, "HISS": 50.0, "r²SCAN": 44.0}}], "electron_capture": {"reaction": "C_O(+3) + e⁻ → C_O(+2)", "centre": "attractive", "energy_released_eV": {"HSE06": 1.18, "DD-r²SCAN": 1.56, "HISS": 1.29, "r²SCAN": 0.92}, "barrier_rests_on_an_extended_curve_in": "HSE06, DD-r²SCAN, HISS and r²SCAN", "barrier_on_the_curves_eV": {"HSE06": 0.0, "DD-r²SCAN": 0.04, "HISS": 0.0, "r²SCAN": 0.0}, "Marcus's_barrier_eV": {"HSE06": 0.0, "DD-r²SCAN": 0.03, "HISS": 0.0, "r²SCAN": 0.0}, "emitted_light_eV": {"HSE06": 0.1, "DD-r²SCAN": 0.38, "HISS": 0.11}, "absorbed_light_that_frees_the_carrier_eV": {"HSE06": 2.33, "DD-r²SCAN": 2.75, "HISS": 2.51, "r²SCAN": 2.0}, "doubts_on_the_cross_section": "A value over 4.1e-14 cm² passes what s-wave scattering allows at 300 K, so it only shows that the capture is very fast.", "direct_multiphonon_cross_section_at_300_K_cm²": {"HSE06": 2.6e-13, "DD-r²SCAN": 9.1e-14, "HISS": 2.5e-13, "r²SCAN": 2.5e-13}, "its_range_among_the_hybrids_in_decades": 0.5, "in_HSE06": {"coupling_eV_per_u½Å": 0.015, "coupling_taken_at": "C_O(+2)", "Sommerfeld_factor_at_300_K": 19.0, "coefficient_at_300_K_cm³_per_s": 3e-06, "cross_section_cm²": {"150 K": 6.2e-13, "450 K": 1.5e-13}, "its_activation_energy_near_300_K_eV": -0.03}}, "hole_capture": {"reaction": "C_O(+2) + h⁺ → C_O(+3)", "centre": "repulsive", "energy_released_eV": {"HSE06": 4.06, "DD-r²SCAN": 4.47, "HISS": 4.61, "r²SCAN": 3.31}, "barrier_rests_on_an_extended_curve_in": "HSE06, DD-r²SCAN, HISS and r²SCAN", "barrier_on_the_curves_eV": {"HSE06": "over 2.5", "DD-r²SCAN": "over 2.5", "HISS": "over 2.5"}, "Marcus's_barrier_eV": {"HSE06": 1.95, "DD-r²SCAN": 2.27, "HISS": 2.41, "r²SCAN": 1.24}, "emitted_light_eV": {"HSE06": 2.91, "DD-r²SCAN": 3.28, "HISS": 3.38, "r²SCAN": 2.23}, "its_width_at_0_K_eV": {"HSE06": 0.43, "DD-r²SCAN": 0.44, "HISS": 0.44, "r²SCAN": 0.42}, "absorbed_light_that_frees_the_carrier_eV": {"HSE06": 5.14, "DD-r²SCAN": 5.65, "HISS": 5.79}, "doubts_on_the_cross_section": "In HSE06 the capture releases over three times its relaxation energy, where one vibration gives far too little, and other routes usually take over.", "direct_multiphonon_cross_section_at_300_K_cm²": {"HSE06": "under 1e-24", "DD-r²SCAN": "under 1e-24", "HISS": "under 1e-24", "r²SCAN": "under 1e-24"}, "in_HSE06": {"coupling_eV_per_u½Å": 0.0079, "coupling_taken_at": "C_O(+2)", "Sommerfeld_factor_at_300_K": 0.0007}}, "agreement_between_methods": {"the_level_lies": {"in the gap's upper half": "HSE06, DD-r²SCAN, HISS and r²SCAN"}, "the_lower_barrier_on_the_curves_is": {"the electron's": "HSE06, DD-r²SCAN, HISS and r²SCAN"}, "the_electron's_capture_is": {"inverted": "HSE06, DD-r²SCAN and HISS", "not inverted": "r²SCAN"}, "the_hole's_capture_is": {"inverted": "HSE06, DD-r²SCAN, HISS and r²SCAN"}, "range_of_λ_among_the_hybrids_as_percent_of_its_mean": 8}, "atoms_in_HSE06": {"orbital_that_takes_the_carrier": "By Löwdin's projections at x = 0.5 and one k-point, which can make like atoms differ, it has 27% on La8 (mostly d), 24% on La7 (mostly d), 16% on La3 (mostly d) and 11% on La1 (mostly d), and 6% on the half of the atoms that is furthest from the defect.", "bonds_and_near_distances_that_change_most_Å_from_+3_to_+2": ["La6–C1 2.932 → 3.109", "La3–O5 2.441 → 2.611", "La1–C1 2.814 → 2.974", "La4–O2 3.394 → 3.239", "La5–C1 2.875 → 2.727", "La7–O6 2.445 → 2.581"], "columns": "atom | place at x = 0, in Å from the defect's middle | move to x = 1, in Å | moments at x = 0 and 1, in μB", "nearest_atoms": ["O1 | -0.49 1.01 -0.48 | 0.18 -0.08 -0.26 | 0.11 0.15", "C1 | 0.60 0.34 -1.00 | 0.16 -0.16 -0.09 | 0.44 0.44", "O2 | 0.63 -0.95 -0.48 | 0.02 -0.12 0.03 | 0.10 0.09", "La1 | 0.86 2.83 0.28 | -0.09 -0.05 0.06 | 0.06 0.17", "La2 | 2.87 -0.65 0.29 | 0.01 -0.03 0.02 | 0.06 0.07", "La4 | 0.62 -4.28 0.18 | -0.01 0.03 0.00 | 0.00 0.00", "La5 | 0.61 -1.91 -2.80 | 0.02 -0.02 -0.03 | 0.06 0.08", "La6 | -1.41 1.56 -2.75 | -0.04 0.00 -0.04 | 0.05 0.04", "La7 | -3.43 2.70 0.20 | 0.03 -0.01 0.11 | 0.00 0.23", "O3 | 0.59 -3.93 2.53 | 0.01 0.01 0.00 | 0.00 0.00", "O4 | -3.13 2.51 2.55 | -0.15 0.11 0.17 | 0.00 0.02", "La8 | -1.33 1.47 3.61 | -0.04 0.02 -0.11 | 0.00 0.24", "La9 | 0.59 -1.85 3.61 | 0.01 0.00 0.03 | 0.00 0.01", "O5 | -1.46 -3.06 -1.03 | -0.04 0.00 -0.05 | 0.00 0.01", "O6 | -5.21 3.73 -1.12 | -0.02 0.00 -0.06 | 0.00 0.01"]}, "curves_in_HSE06": {"columns": "x | Q in u½Å | the cell's energy in eV above its own minimum, of C_O(+3) | of C_O(+2). Brackets mark a point that the curve leaves out, as one charge's electrons are changing their state there or before it, and a dash one that wasn't obtained.", "points": ["-1.57 | -7.39 | 2.612 | –", "-1.18 | -5.53 | 1.413 | –", "-0.79 | -3.71 | 0.614 | –", "-0.40 | -1.87 | 0.150 | (0.945)", "0.00 | 0.00 | 0.000 | (0.768)", "0.25 | 1.17 | 0.056 | 0.466", "0.50 | 2.35 | 0.218 | 0.212", "0.75 | 3.52 | 0.481 | 0.054", "1.00 | 4.70 | 0.838 | 0.000", "1.40 | 6.59 | 1.603 | 0.144", "1.82 | 8.56 | 2.601 | 0.604", "2.25 | 10.55 | (3.698) | 1.404", "2.69 | 12.63 | – | 2.604"]}, "host_crystal": {"primitive_cell_Å": ["3.9352 0.0000 0.0000", "-1.9676 3.4080 0.0000", "0.0000 0.0000 6.1270"], "supercell_matrix": [[2, 4, 0], [2, -2, 0], [-1, -2, -2]], "nearest_image_Å": 13.6, "means_over_directions_in_r²SCAN": {"optical_permittivity": 4.45, "static_permittivity": 26.2, "mean_longitudinal_optical_phonon_meV": 64}, "masses_of_one_band_and_valley_in_HSE06": {"electron": {"density_of_states": 1.0, "harmonic_mean": 1.0}, "hole": {"density_of_states": 2.3, "harmonic_mean": 1.9}}}, "notes_on_the_results": {"notes_with_values_in_HSE06_unless_they_name_another_method": ["C_O(+3) is never the lowest charge (a negative U), by at least 0.35 eV: +4 and +2 are equal at 2.93 eV from the valence band's edge.", "This C_O(+2) lies 1.48 eV above the lowest that was found at that charge, and so is metastable. The level between the two charges' lowest states is at 2.58 eV from the valence band's edge.", "At the other charge's structure C_O(+2) has a lower electronic state than the one whose values are given: by 0.80 eV in HSE06 (net spin 0 μB) and 0.73 eV in HISS (net spin 0 μB).", "In HSE06 and HISS the carrier changes its orbital on the defect between the minima. The curves keep to one orbital, so barriers beyond that change are less sure."]}, "run_times": ["HSE06 relaxation and search for lower electronic states in our DFT code, 4 runs (120 atoms): 24 to 40 s each on one H100.", "HSE06 in our DFT code: both charges' relaxations, the points of both curves, and the searches for lower electronic states (120 atoms): 179 s on one H100.", "HSE06 relaxation of the perfect supercell, and band edges in the primitive cell, in our DFT code (120 atoms): 19 s on one H200.", "HSE06 electron–phonon couplings with the band edges in our DFT code (120 atoms): 234 s on one H100.", "DD-r²SCAN in our DFT code: both charges' relaxations, the points of both curves, and the searches for lower electronic states (120 atoms): 239 s on one H100.", "DD-r²SCAN relaxation of the perfect supercell, and band edges in the primitive cell, in our DFT code (120 atoms): 19 s on one H200.", "HISS in our DFT code: both charges' relaxations, the points of both curves, and the searches for lower electronic states (120 atoms): 221 s on one H100.", "HISS relaxation of the perfect supercell, and band edges in the primitive cell, in our DFT code (120 atoms): 31 s on one H200.", "r²SCAN in our DFT code: both charges' relaxations, the points of both curves, and the searches for lower electronic states (120 atoms): 1,149 s on 32 vCPUs (AMD EPYC 9755).", "r²SCAN relaxation of the perfect supercell, and band edges in the primitive cell, in our DFT code (120 atoms): 18 s on 32 vCPUs (AMD EPYC)."]}